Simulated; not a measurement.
{"formula": "V4MnNi15", "space_group": "P4/mmm", "property": "magnetocrystalline anisotropy and orbital moments", "method": {"name": "r²SCAN with spin–orbit coupling, in the projected form, by second variation, summed by tetrahedra", "program": "dft", "known_error": "On 20 ferromagnetic metals in our tests, given their measured structures and orders, it had the measured easy direction for 16 and the anisotropy constant within a factor of two for 10, but another order can reverse its sign. r²SCAN has no unique form for spins that can tilt. On 60 random magnets with small cells, in the DFT code but with smearing, older PAW data and coarser k-meshes, the spin–orbit part in its multicollinear form, which we trust less, differed from the projected form's by a median of 21%, and had the other sign for 6. In the projected form, second variation came within 10% of self-consistent runs for 56 of the 58 of those that had both."}, "notes": ["These values belong to the calculated collinear order, which may well not be the real one, and another order would have others.", "The anisotropy is for 0 K, and includes the dipolar energy. We haven't tested the orbital moments against measurements.", "An element's sites are numbered as they come in the structure.", "The remaining notes are on the crystal's structure and ground state.", "r²SCAN can give a metal moments that are too large, or that the real one lacks, and can choose the wrong order."], "caution": "The crystal's structure or ground state is in some doubt; see the notes after the results.", "values": {"anisotropy_constant_MJ_per_m3": -0.065, "anisotropy_energy_meV_per_magnetic_atom": -0.03, "easy_plane_at_right_angles_to": "c", "direction_is_clear_of_the_k_point_error": true, "field_that_turns_it_out_of_the_plane_T": 0.41, "spin_magnetisation_T": 0.4, "orbital_moments_μB": {"spins along c": {"V1": -0.004, "V2": -0.012, "Mn": 0.015, "Ni1": 0.019, "Ni4": 0.009, "Ni5": 0.007, "Ni6": 0.008}, "spins along a": {"V1": -0.003, "V2": -0.012, "Mn": 0.015, "Ni1": 0.019, "Ni4": 0.008, "Ni5": 0.005, "Ni6": 0.007}}}, "structure": {"cell": {"a": 3.529, "c": 17.653}, "sites": [["V", "2g", 0, 0, 0.1976], ["V", "2g", 0, 0, 0.4003], ["Mn", "1a", 0, 0, 0], ["Ni", "1c", 0.5, 0.5, 0], ["Ni", "2e", 0, 0.5, 0.5], ["Ni", "2h", 0.5, 0.5, 0.2024], ["Ni", "2h", 0.5, 0.5, 0.3996], ["Ni", "4i", 0, 0.5, 0.104], ["Ni", "4i", 0, 0.5, 0.2996]], "relaxed_in": "r²SCAN", "starting_structure": "a calculated one from the Alexandria database"}, "ground_state": {"method": "r²SCAN", "program": "dft", "energy_above_hull_meV_per_atom": 43, "magnetic_order": "ferromagnetic", "kind_of_order_is_decided_in_this_method": false}, "notes_on_the_results": {"notes": ["Spin–orbit coupling is added to the collinear state by second variation. In r²SCAN the spin moments within atomic spheres are V1 0.23, V2 1.07, Mn 3.75, Ni1 0.44, Ni5 0.18, Ni6 −0.05 μB. The magnetic atoms are taken to be those of V2 and Mn.", "The spins lie in the plane at right angles to c. Along c they cost 0.0297 meV per magnetic atom more, so K = −0.065 MJ/m³, to within about 0.009 from the k-points and how they are summed.", "In meV per magnetic atom, the energy along a less that along c is made of +0.0174 from spin–orbit coupling in second variation with smearing, −0.0085 from removing the smearing and −0.0386 from the dipolar fields between the atoms (without a sample's shape). Half the change in each element's spin–orbit energy is V +0.0022, Mn +0.0157, Ni −0.0002. That splits what two elements cause together equally between them, and would add up to the first part if second order were exact.", "Orbital moments are means over a site's atoms, projected on orthogonalised (Löwdin) atomic orbitals, in second variation, and positive where parallel to the atom's spin.", "As a magnet it has no easy axis, and so no magnetic hardness.", "The dipolar part is summed over the spin density of the run without spin–orbit coupling. It leaves out each atom's field on itself, taking an atom to be all the points that lie nearest to it. With touching spheres as the atoms, it would be −0.0384 meV per magnetic atom, in place of −0.0386.", "In its projected form, r²SCAN sees the spin density only along the direction that is being tested, so a tilt of the spins away from that direction has no exchange field.", "The finest k-mesh has 2,904 points. The directions' energies are summed on it by tetrahedra, which have no smearing but converge more slowly with the k-mesh. The density, the spin and orbital moments and the elements' shares have a Gaussian smearing of 0.1 eV. The PAW data and the cutoff, of 528 eV, are the defaults of the DFT code.", "The remaining notes are on the crystal's structure and ground state.", "The magnetic order is undecided, since the lowest states are too close to rank with confidence."]}, "run_times": {"this_property": ["r²SCAN single point (20 atoms, 363 k-points, spin-polarised): 55 s on 8 vCPUs (Intel Xeon).", "NumPy and SciPy, dipolar sum over the spin density: 10 s on 8 vCPUs (Intel Xeon).", "r²SCAN single point with force-theorem magnetic anisotropy, continued from the converged state (20 atoms, 363 k-points, 2,904-point k-mesh for the non-self-consistent bands, spin-polarised): 9.5 min on 8 vCPUs (Intel Xeon).", "Together these used 85 vCPU-minutes."]}}